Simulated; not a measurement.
{"formula": "CsCdAsSe3", "space_group": "P2_1/c", "property": "point defect", "of": {"defect": "As on Cd's site"}, "method": {"name": "r²SCAN+rVV10 supercell at one k-point, searched from several starting structures in PBEsol, corrected for its size, and set against HSE06's band edges", "program": "VASP 6.6.1, with our DFT code for the band edges and the permittivity, and pydefect 0.10.1 for the correction"}, "notes": ["Charges from +3 to −3 were calculated, in a supercell of 48 atoms whose images lie 12.5 Å apart. There, at one mean-value k-point, away from Γ, VASP relaxed 26 defect structures with PBEsol, and then, with r²SCAN+rVV10, the best at each charge that the defect held. A relaxation stops, often at its first step in the second functional, once it is predicted to gain under 4 meV more in the first or 8 meV in the second, and that gain is counted. One that runs out of steps may have up to 50 meV left. The size correction (after Kumagai and Oba) uses a static permittivity of 6.5 to 10.5 by axis.", "Only the nearest neighbours are listed, so longer bonds may be left out.", "The remaining notes are on the crystal's structure and ground state.", "The gap in r²SCAN+rVV10 is typically 20 to 30% too narrow, by our tests."], "caution": "Some of these results are doubtful; see the notes after them.", "structure": {"cell": {"a": 10.377, "b": 6.886, "c": 14.674, "beta": 132.18}, "sites": [["Cs", "4e", 0.1169, 0.207, 0.1818], ["Cd", "4e", 0.4818, 0.1714, 0.1425], ["As", "4e", 0.4027, 0.6441, 0.0321], ["Se", "4e", 0.2085, 0.1148, 0.4719], ["Se", "4e", 0.2535, 0.6848, 0.3446], ["Se", "4e", 0.3387, 0.6533, 0.6341]], "relaxed_in": "r²SCAN+rVV10", "starting_structure": "a measured one from the Crystallography Open Database"}, "values": {"stable_charges": null, "transition_levels": null, "formation_energy_with_fermi_level_at_valence_band_top_eV": null, "formation_energy_with_fermi_level_in_mid_gap_eV": null}, "ground_state": {"method": "r²SCAN+rVV10", "program": "our DFT code", "energy_above_hull_meV_per_atom": 0, "magnetic_order": "none"}, "notes_on_the_results": {"notes": ["The band edges are HSE06's, by our DFT code, 2.8 eV apart. Aligned by the mean electrostatic potential, HSE06's valence-band top lies 0.26 eV below r²SCAN+rVV10's, and its conduction-band bottom 0.25 eV above r²SCAN+rVV10's, whose gap is 2.32 eV with the supercell's settings. Unless it is said below, a deep level stays put while those edges move, so its depth changes by that edge's shift.", "The defect's levels aren't settled, since at a charge of −2 and −3 the whole cell rearranged. Started from the same rearrangement, the perfect supercell gains nothing that matters in PBEsol, so the rearrangement is the defect's own, and reaches too far for this cell.", "The study goes on without counting those runs of the defect, so none of the numbers below is settled. That leaves no calculated state at a charge of −3, though one there may be stable. It may lie far lower, so any formation energy below may be far too high, and any charge beyond those that were calculated is a guess. As the Fermi level rises through the gap, the defect's charge goes from +1 to −1, then −2. (+1/−1) lies 1.76 eV above the valence-band top and 1.07 eV below the conduction-band bottom. It takes more than one electron at once, but there the charge 0 lies 0.01 eV higher, so near that a negative U isn't shown. (−1/−2) lies 2.43 eV above the valence-band top and 0.40 eV below the conduction-band bottom.", "At a charge of +1, it has 3 Se at 2.42 to 2.60 Å, where Cd had 4 Se at 2.63 to 2.73 Å (of which 2 Se are now 2.98 to 3.20 Å away), and lies 0.5 Å off the site, and 2 Se atoms have moved 0.8 to 1.0 Å off their sites. At a charge of −1, it has 3 Se at 2.43 to 2.96 Å, where Cd had 4 Se at 2.63 to 2.73 Å (of which 1 Se is now 3.57 Å away), and lies 0.9 Å off the site. At a charge of −2, with one unpaired electron and 78% of the atoms' spin on two As and two Se, it has 2 Se at 2.40 to 2.47 Å, where Cd had 4 Se at 2.63 to 2.73 Å (of which 2 Se are now 3.01 to 3.45 Å away), and lies 0.9 Å off the site.", "Formation energy, not settled: 0.99 eV with the Fermi level in mid-gap (−0.43 eV at the valence-band top and −0.14 eV at the conduction-band bottom), under the conditions of growth that favour the defect most, with chemical potentials, counted from the elements at 0 K, of 0.00 eV for As and −1.16 eV for Cd, in equilibrium with solid CsAs₂Se₃ from the Materials Project. Under the conditions that favour it least, it costs 0.20 eV more. Where the energy is below zero, the defect would form until it had moved the Fermi level.", "At a charge of −1 the defect can capture a hole from the valence-band top, which frees 1.75 eV. Its luminescence isn't settled, since its levels aren't, so these numbers are only for information. The atoms then move, by 6.6 amu^½ Å in mass-weighted distance, and give 0.41 eV to phonons, so the emission peaks at 1.34 eV. Of that relaxation, 0.13 eV is the correction for the cell's size, mostly for the ions' polarisation beyond it. The motion and its forces are only those within the cell. By the forces that set off that motion, the phonons' mean energy is 18 meV, and so the Huang–Rhys factor is 23. That makes the band 0.20 eV wide at half its height in the cold, and 0.35 eV at 300 K. The two states' parabolas cross 1.1 eV up, which is the classical barrier to capture without light. Any error in HSE06's gap passes into these energies. This capture is at the level (0/−1), 1.75 eV above the valence-band top and 1.08 eV below the conduction-band bottom. That isn't among the levels above, since the state at a charge of 0 misses being stable by 0.01 eV where it comes nearest. In that state, with one unpaired electron and 63% of the atoms' spin on one As and one Se, it has 3 Se at 2.44 to 2.86 Å, where Cd had 4 Se at 2.63 to 2.73 Å (of which 1 Se is now 2.99 Å away), and lies 0.7 Å off the site.", "At a charge of 0, −2 and −3 at least one starting structure didn't settle, or rearranged the whole cell, and is left out.", "These further numbers aren't settled. States at a charge of −2 and −3 aren't counted, since the whole cell rearranged. If they are counted, then by r²SCAN+rVV10's own states, at +3, +2, +1, 0, −1, −2 and −3, (−1/−3) lies 0.93 eV below the conduction-band bottom, and the uncounted state at a charge of −2 misses being stable by 0.02 eV."], "on_the_method": {"known_error": "This sort of defect wasn't checked systematically, but donors' levels deeper than 0.1 eV were 0.4 eV from measured ones on average, and anion vacancies' 0.6 eV; formation energies were 0.5 eV off for Schottky and Frenkel pairs, nearly all in halides, and a like calculation of neutral oxygen vacancies was 0.8 eV off."}}, "run_times": {"this_property": ["Our DFT code, r²SCAN single point (24 atoms, 18 k-points): 27 s on 4 vCPUs (AMD EPYC).", "Our DFT code, r²SCAN single point (24 atoms, 54 k-points): 19 s on 16 vCPUs (AMD EPYC).", "Our DFT code, r²SCAN single point with band energies, 4 runs (24 atoms): from 15 s (45 k-points, bands at 4 k-points) to 35 s (18 k-points, bands at 58 k-points) on 16 vCPUs, summing to 1.7 min.", "Our DFT code, HSE06 single point with band energies (24 atoms, 18 k-points, bands at 3 k-points): 6.3 min on 32 vCPUs (Intel Xeon).", "Our DFT code, r²SCAN DFPT Γ-point phonons, permittivity and Born charges with their ground state (24 atoms, 24 k-points, further k-points of its own for the field's response): 8.0 min on 16 vCPUs (Intel Xeon).", "pydefect, finite-size charge corrections, 31 runs: 2 to 3 s each on 4 vCPUs (AMD EPYC), summing to 68 s.", "Its runs, timed or not, include those on the perfect crystal, and any on an element, but not those behind its hull of competing phases."]}}